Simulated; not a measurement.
{"formula": "Y5AgTe4", "space_group": "I4/m", "property": "surface energy and work function", "of": {"face": "(1 0 1)", "terminations": ["Y, with Te at 0.48 Å and Y at 1.12 Å beneath it as cut", "Te, with Y at 0.64 Å beneath it as cut"]}, "method": {"name": "r²SCAN+rVV10 on a slab", "program": "dft", "known_error": "In our r²SCAN tests, work functions were 0.2 eV too low on average and up to 0.7 (37 faces of 16 crystals), and five elements' mean surface energies within 21% of measurement; compounds' are untested."}, "notes": ["The surface stress is rough: in our test on one face of a metal, it went from 0.8 to 1.9 N/m with the mesh and the thickness.", "The cut breaks 14.5 Y–Te (3.08 to 3.12 Å) and 1.8 Ag–Y (3.07 Å) bonds per nm², for the two new faces together.", "The slab's two sides differ, so its energy and stress are their means, and any pair of numbers is in the order of the terminations.", "The slab is bare and stoichiometric. A learned potential (PET-OMat) chose its cut and starting positions, from which r²SCAN+rVV10 relaxed it, with its middle held. A reconstruction may have been missed, and no other thickness was tried.", "The values leave out spin–orbit coupling."], "values": {"mean_surface_energy_J_per_m2": 1.03, "work_function_eV": [2.93, 3.69], "mean_tensile_surface_stress_averaged_over_directions_N_per_m": 0.3, "outer_atoms_move_out_from_slab_middle_A": [{"Y": -0.51}, {"Te": 0.09}]}, "structure": {"cell": {"a": 9.637, "c": 6.136}, "sites": [["Ag", "2a", 0, 0, 0], ["Y", "2b", 0, 0, 0.5], ["Y", "8h", 0.0985, 0.2833, 0], ["Te", "8h", 0.1945, 0.5923, 0]], "relaxed_in": "r²SCAN+rVV10", "starting_structure": "a calculated one from the Alexandria database", "slab": {"atoms": 30, "thickness_A": 15.5, "surface_cell": {"a": 7.47, "b": 7.47, "gamma": 80.3}}}, "ground_state": {"method": "r²SCAN+rVV10", "program": "dft", "energy_above_hull_meV_per_atom": 21, "magnetic_order": "none"}, "notes_on_the_results": {"notes": ["Another cut of this face gives 1.03 J/m².", "Another cut of this face gives 1.05 J/m², as the mean of its two sides."]}, "run_times": {"this_property": ["The learned potential PET-OMat, first guess at the structure, which DFT may not use (10 atoms): 11 s on 4 vCPUs (Intel Xeon).", "The learned potential PET-OMat, screening and relaxations of candidate slabs, 3 runs (at most 112 atoms): from 38 s (1 face) to 3.3 min (14 faces) on 16 vCPUs, summing to 4.7 min.", "r²SCAN+rVV10 relaxation in a fixed cell, 5 runs (cell with vacuum): from 41 s (20 atoms, 36 k-points, 4 steps) to 5.3 min (60 atoms, 15 k-points, 6 steps) on 16 vCPUs (Intel Xeon), summing to 13 min.", "r²SCAN+rVV10 single point, 9 runs: from 44 s (20 atoms, 81 k-points, cell with vacuum) to 6.0 min (60 atoms, 32 k-points, cell with vacuum) on 16 vCPUs, summing to 21 min.", "Together these used 10 vCPU-hours.", "These runs were for 5 cuts of its faces together."]}}